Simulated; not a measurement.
{"formula": "Sr3LaMn4O12", "space_group": "Pmm2", "property": "plasma frequency and Fermi velocity", "method": {"name": "r²SCAN+U (U = 1.7 eV on Mn)", "program": "The DFT code and BoltzTraP2 26.3.1", "known_error": "In our tests on 28 metals, its plasma frequencies missed the measured ones by 13% in the median and were mostly too high, most of all in the magnets Fe and FeSn, at 1.7 and 2.6 times the measured."}, "notes": ["BoltzTraP2 interpolated the bands from 683 irreducible k-points. The sums over the Fermi surface are at 300 K, without spin–orbit coupling. The plasma frequency is Drude's, unscreened. All electrons are taken to have one mean free path λ, which isn't calculated. Correlations that make electrons heavier are left out.", "These figures depend on the U, and this method can leave a real Mott insulator metallic.", "These are the figures of the magnetic order that is given, and can change much with that order.", "The remaining notes are on the crystal's structure and ground state.", "r²SCAN+U can choose the wrong magnetic order, or give one to a crystal that really has none."], "caution": "The crystal's structure or ground state is in some doubt; see the notes after the results.", "structure": {"cell": {"a": 5.448, "b": 7.564, "c": 5.464}, "sites": [["Sr", "1a", 0, 0, 0], ["Sr", "1b", 0, 0.5, 0.0014], ["Sr", "1c", 0.5, 0, 0.5022], ["La", "1d", 0.5, 0.5, 0.5057], ["Mn", "2g", 0, 0.2483, 0.502], ["Mn", "2h", 0.5, 0.2482, 0.0026], ["O", "1a", 0, 0, 0.4771], ["O", "1b", 0, 0.5, 0.5255], ["O", "1c", 0.5, 0, 0.0262], ["O", "1d", 0.5, 0.5, 0.9743], ["O", "4i", 0.2525, 0.2428, 0.7498], ["O", "4i", 0.2542, 0.2672, 0.2565]], "relaxed_in": "r²SCAN+U (U = 1.7 eV on Mn)", "starting_structure": "a calculated one from the Materials Project"}, "values": {"plasma_frequency_eV": 3.01, "rms_fermi_velocity_1e5_m_per_s": 6.36, "resistivity_times_mean_free_path_1e-16_ohm_m2": 35.7, "lowest_plasma_frequency_eV": 0.67, "highest_plasma_frequency_eV": 3.67, "resistivity_times_mean_free_path_along_best_axis_1e-16_ohm_m2": 24.2, "resistivity_times_mean_free_path_along_worst_axis_1e-16_ohm_m2": 606}, "ground_state": {"method": "r²SCAN+U", "program": "dft", "energy_above_hull_meV_per_atom": 10, "magnetic_order": "antiferromagnetic"}, "notes_on_the_results": {"notes": ["The plasma frequency is 3.67 eV along c, 3.64 along a and 0.67 along b, with a root mean square of 3.01. On their own k-mesh, these sums have 0.096 states per eV and atom at the Fermi level.", "The resistivity times λ is 24.2 × 10⁻¹⁶ Ω m² along c, 24.4 along a and 606 along b, with a harmonic mean of 35.7.", "The remaining notes are on the crystal's structure and ground state.", "The crystal's relaxation began in space group P2 with 20 atoms in the primitive cell, and ended within 0.03 Å of the higher symmetry of space group Pmm2.", "Against the structure on which the magnetic orders were first compared, the lowest one's relaxation strains the crystal by up to 1.1%.", "The crystal comes out as a metal with its U, which suits insulators: a U favours moments, and an order of charges or orbitals that would open a gap can be missed."]}, "run_times": {"this_property": ["r²SCAN+U single point with band energies, 6 runs (20 atoms, 400 k-points, spin-polarised): from 60 s (bands at 104 k-points) to 2.5 min (bands at 320 k-points) on 16 vCPUs, summing to 10 min.", "BoltzTraP2, band interpolation and Boltzmann transport, 3 runs (20 atoms, 4 bands): from 3 s (104 irreducible k-points) to 4 s (260 irreducible k-points) on 4 vCPUs (AMD EPYC), summing to 10 s.", "Together these used 2.8 vCPU-hours."]}}